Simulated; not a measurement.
{"formula": "Y2NiIr2", "space_group": "Immm", "property": "optical response and colour of a metal", "method": {"name": "r²SCAN", "program": "dft", "known_error": "In our tests on 21 metals, its reflectance near 633 nm missed the measured one by 4 percentage points in the median, but by 19 to 28 in copper, TiN and AuAl₂, and in an earlier test by 38 in VN."}, "notes": ["The spectrum is that of independent particles, without local fields or spin–orbit coupling. The free electrons' damping isn't calculated, but taken as 0.1 eV. The transitions between bands are smeared by 0.1 eV, and their lifetimes, which would smooth peaks and dips, are left out.", "A reflectance is a flat surface's at normal incidence, and the colour is that of its mirror reflection in daylight. They and ε are means over polarisations. The film is free-standing and has that mean ε, and the sunlight is AM1.5G. The sphere is far smaller than the wavelength, and a value for a range is a mean over photon energy.", "The lowest plasmon is taken as the first energy at which ε₁ rises through zero with an ε₂ under 2, or under 5 if that zero is sharp. The strongest peak of energy loss can lie far higher. Over 8 eV ε₁ often grazes zero, so the plasmon can be many eV wide, and another zero could have counted. Its energy hasn't been tested against measurement."], "structure": {"cell": {"a": 4.206, "b": 5.481, "c": 8.292}, "sites": [["Y", "4i", 0, 0, 0.2998], ["Ni", "2b", 0, 0.5, 0.5], ["Ir", "4g", 0, 0.2554, 0]], "relaxed_in": "r²SCAN", "starting_structure": "a calculated one from the Alexandria database"}, "values": {"unscreened_plasma_energy_of_free_electrons_eV": 3.41, "least_unscreened_plasma_energy_over_polarisations_eV": 2.73, "polarisation_of_plasmon_and_onset": "along b", "lowest_plasmon_eV": 13.46, "interband_onset_eV": null, "reflectance_percent": {"450 nm": 52, "550 nm": 51, "633 nm": 55, "650 nm": 56}, "permittivity_at_633_nm": {"ε1": -1.3, "ε2": 20}, "interband_ε2": {"0.5 eV": 64, "0.75 eV": 46, "1 eV": 32, "1.25 eV": 31, "1.5 eV": 26, "2 eV": 20, "3 eV": 14, "5 eV": 8.5}, "plasmonic_quality_−ε1/ε2_at_633_nm": 0.06, "colour_CIELAB": {"L*": 77, "a*": 2, "b*": 0, "C*": 2}, "sunlight_absorbed_by_an_opaque_piece_percent": 43, "daylight_through_a_10_nm_film_percent": 25, "width_of_hyperbolic_range_eV": 0.0, "absorption_of_a_small_sphere_in_water_um2_per_um3": {"400 to 700 nm": 15, "700 to 1350 nm": 4.7}, "mean_interband_ε2_from_800_to_2500_nm": 38}, "ground_state": {"method": "r²SCAN", "program": "dft", "energy_above_hull_meV_per_atom": 37, "magnetic_order": "none"}, "notes_on_the_results": {"notes": ["The free electrons' plasma energy is 3.41 eV (3.5 along a, 3.9 along b and 2.7 along c). The plasmon is given for light polarised along b, where the crystal conducts best. That polarisation's ε₁ first rises through zero at 1.74 eV, but with an ε₂ of 22 that is too damped to count as a plasmon. The lowest zero that is sharp, or has little loss, is the plasmon at 13.46 eV.", "For light polarised along b, the ε₂ of the transitions between bands is already over 1 at 0.3 eV, the lowest energy that is looked at, so no onset is given. A clear window, in which it stays under 1 just above the plasmon, is looked for only where the plasmon lies under 5 eV.", "At 633 nm, by axis, ε is −8.5 + 21i along a, 2.1 + 24i along b and 2.4 + 16i along c. Depending on the polarisation, it reflects 63% along a, 55% along b and 48% along c, a contrast of 15 points.", "The absorption of a small sphere of it in water has no strong, clear peak between 0.5 and 5 eV, but rises to 62 μm² per μm³ by 5 eV. The sphere's plasmon needs ε₁ near −3.5 and a small ε₂.", "From 0.57 eV to 3.82 eV, ε₁ is negative for one polarisation and positive for another, and that is the widest of several such stretches. But to count as hyperbolic it has to be larger in size than ε₂ in both, and no such range is 0.05 eV wide. Within that stretch it comes nearest at 2.64 eV, where ε is −6.1 + 12i along a, −4.4 + 18i along b and 9.9 + 15i along c."]}, "run_times": {"this_property": ["r²SCAN single point with independent-particle optics (5 atoms, 600 k-points, 92 bands, k·p interpolation between the k-points): 70 s on 4 vCPUs (AMD EPYC)."]}}